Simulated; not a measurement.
{"formula": "K2PtSe2", "space_group": "Immm", "property": "electronic permittivity and Born charges", "method": {"name": "HSE06 perturbation theory, with the ions held, on the structure from r²SCAN+rVV10", "program": "dft", "known_error": "In our tests of HSE06 on 19 crystals without moments, the electronic permittivity was typically 2% from the measured one, and at worst 35% too low."}, "notes": ["The indices and the reflectance, at normal incidence, hold well below the gap and above the vibrations, and the polarisability is by Clausius and Mossotti's relation. A single permittivity is a mean over directions, and the single index and the reflectance follow from the mean electronic permittivity. The principal indices are listed lowest first, and the birefringence is their spread.", "Tensors have x along a and y in the plane of a and b, and a Born tensor is that of the atom at its site's listed position, with a row for each direction of the field.", "The structure's stability wasn't tested in HSE06.", "The values leave out spin–orbit coupling.", "The remaining notes are on the crystal's structure and ground state.", "The gap in r²SCAN+rVV10 is typically 20 to 30% too narrow, by our tests."], "caution": "Some of these results are doubtful; see the notes after them.", "values": {"electronic_permittivity": 5.34, "refractive_index": 2.31, "principal_refractive_indices": [1.864, 2.213, 2.765], "birefringence": 0.901, "reflectance_below_the_gap": 0.157, "electronic_polarisability_Å3_per_formula_unit": 18.6, "electronic_permittivity_tensor": [[7.64, 0, 0], [0, 4.9, 0], [0, 0, 3.47]], "born_charges_e": [{"site": "K", "mean": 1.22, "tensor": [[1.08, 0, 0], [0, 1.22, 0], [0, 0, 1.38]]}, {"site": "Pt", "mean": 0.44, "tensor": [[2.25, 0, 0], [0, 0.14, 0], [0, 0, -1.08]]}, {"site": "Se", "mean": -1.44, "tensor": [[-2.2, 0, 0], [0, -1.29, 0], [0, 0, -0.84]]}]}, "structure": {"cell": {"a": 3.749, "b": 7.329, "c": 9.604}, "sites": [["K", "4i", 0, 0, 0.3007], ["Pt", "2b", 0, 0.5, 0.5], ["Se", "4g", 0, 0.2229, 0]], "relaxed_in": "r²SCAN+rVV10", "starting_structure": "a calculated one from the Materials Project"}, "ground_state": {"method": "r²SCAN+rVV10", "program": "dft", "energy_above_hull_meV_per_atom": 0, "magnetic_order": "none"}, "notes_on_the_results": {"notes": ["Those differ slightly, which adds to the error of any difference between the runs, and can by itself fail a check.", "The field's k-mesh was a little too coarse. So HSE06's response is corrected by two thirds of the change that r²SCAN shows from that mesh to a converged one, since HSE06's electronic permittivity changed by about that share in our tests. Uncorrected, the mean electronic permittivity is 5.25.", "Where the gap without exact exchange is narrow or closed, as it is here, HSE06's electronic permittivity can be far off.", "The remaining notes are on the crystal's structure and ground state.", "Learned potentials relaxed some other structures of this formula and put them higher, and DFT didn't calculate them, so one may still be lower."]}, "run_times": {"this_property": ["HSE06 single point (5 atoms, 45 k-points): 9 s on 16 vCPUs (Intel Xeon).", "HSE06 DFPT permittivity and Born charges with their ground state (5 atoms, 45 k-points): 7.2 min on 16 vCPUs (Intel Xeon).", "r²SCAN DFPT permittivity and Born charges with their ground state (5 atoms, 45 k-points): 2.3 min on 4 vCPUs (Intel Xeon).", "r²SCAN DFPT permittivity and Born charges with their ground state (5 atoms, 135 k-points, further k-points of its own for the field's response): 57 s on 4 vCPUs (AMD EPYC).", "Together these used 2.2 vCPU-hours."]}}